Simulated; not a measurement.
{"step": "AlH(CH3)2* → AlH(CH3)* + CH3*", "covered_by": "dmap*, 4 in the cell, or 2.4 a nm²", "abbreviations": {"dmap": "1-dimethylamino-2-propoxide, C5H12NO"}, "face": "NiAl(110)", "about": "Part of a network of reactions for the thermal atomic layer deposition of NiAl on itself. The slab was cut from the crystal at rev-vdW-DF2's lattice (a = 2.881 Å), and is 6.2 Å thick, with its lowest 50% of atoms held and Al and Ni outermost. In rev-vdW-DF2 it had the lowest surface energy of 8 endings of 5 low-index faces that aren't polar, each in its smallest cell, at chemical potentials midway between those of the film's equilibria with its two neighbouring solids. In rev-vdW-DF2's tests of this slab with Cl, CO and an adatom, a finer k-mesh than the energies' moved an energy of adsorption by up to 0.02 eV (1.2%), a wider cell (where the site was the same) by 0.01 eV (1.1%), and more held layers by 0.04 eV (2.9%), where the percentages are of those energies' mean size.", "method": "Plane-wave PAW DFT in our DFT code. rev-vdW-DF2 made the structures and vibrations, from starts that learned potentials proposed, and r²SCAN+rVV10, optB88-vdW and RPBE are single points on those structures. optB88-vdW is close kin to rev-vdW-DF2, so their agreement shows little. RPBE has no dispersion, so it binds large fragments too weakly, to the slab and to each other. A star marks what is adsorbed. Energies are electronic, with no zero-point energy unless they say so. PET-MAD ran with D3 dispersion. The slab is Al56Ni56, with its lowest 56 atoms held, in a cell of 1.64 nm² by 25 Å, with a dipole correction. Its k-mesh is 2×2 shifted for structures and 3×3 for energies, which are extrapolated from a Gaussian smearing of 0.2 eV. Each energy had a search for lower electronic states. rev-vdW-DF2's also tested for a magnet, and the other methods have spin only where it found one. In a bond or a structure the slab's atoms are marked (s) and the layer's (l), and z is from the slab's highest atom under the layer alone. Atoms count as bonded within 1.22 times the sum of their covalent radii plus 0.1 Å, and hollows of different stacking aren't told apart. Wavenumbers are with the slab held still, so by the reduced mass the stretch of a bond to one of its atoms is too low, by up to about half where that atom is much the lighter. The layer is held still too, so the stretch of a heavy atom's bond to one of its light atoms can be several times too low. The layer's copies are spectators, and whatever the equation names is added to them. Every structure has that same count, which stay whole on the slab but are arranged anew, and its energy is taken against the layer alone, as its own search arranged it, which needn't be the lowest way. What is added can squeeze the spectators into the rest of a small cell, which can cost more than on a wide face at this coverage. Only a metal atom that is added, bare or in a complex, may bond to spectators, and not if one of its ligands is their like. Any other bond to one counts as another species, and so as another step. Whether such a layer would form, or last at a process's temperature, isn't tested here. Each reactant and product is at its lowest found, in a cell of its own with the whole layer. But AlH(CH3)2* was sought by landing the free molecule, so a lower form may lie behind a barrier. A path may pass through such a form, and the values still count from the given one.", "the_layer_alone_in_rev-vdW-DF2": {"copies_by_their_bonds": {"N to 1 Al; O to 1 Al and 1 Ni": 2, "N to 1 Al; O to 1 Al": 1, "O to 2 Al": 1}}, "search": "The learned potential PET-MAD began 18 scans and 40 guesses with the bonds half made, tried tops in 112 further arrangements of the spectators, and refined the lowest. DFT tried 2 of its lowest paths, and a lower one may exist. Moves between sites, of the spectators too, are taken to be faster than the step.", "known_errors": ["Against 15 barriers of small molecules on Ru, Rh, Ir and NiAl, derived from measurements (three are those of functionals that match molecular beams, one of them RPBE), the mean absolute error was 0.41 eV (46% of the mean size) in rev-vdW-DF2, 0.50 (55%) in r²SCAN+rVV10, 0.35 (39%) in optB88-vdW and 0.16 (18%) in RPBE. On average rev-vdW-DF2 put the 7 from the gas 0.56 eV (77%) too low, the 5 splittings on the surface 0.29 eV (31%) too low and the 3 recombinations 0.28 eV (22%) too high. In rev-vdW-DF2, 29 differences between them of over 0.2 eV (0.87 on average) were 58% off, and 86% had the right sign. So rev-vdW-DF2 missed our pass mark (0.2 eV and 25%, with differences under 50% off and 85% right in sign). RPBE met it. Trends between faces are barely tested. No measured case had a halogen, a precursor or a large ligand, or was on Mo or a silicide.", "In all 26 whole reactions that were checked against tabulated enthalpies (of metal halides, carbonyls and RuO₄), all four methods put the way from the gaseous precursor to the film too far uphill, by a mean 1.6 to 1.9 eV a molecule (47% to 57% of the mean size). Their spread doesn't show this error, and how it's shared among the steps is unknown.", "That check is of clean faces. Among spectators only two values were checked, water's binding among O on Ru and CO's barrier to burning among O on Rh (with 0.44 of a layer, against the measured 0.5), and the mean absolute error was 0.18 eV (20% of the mean size) in rev-vdW-DF2, 0.33 (37%) in r²SCAN+rVV10, 0.18 (21%) in optB88-vdW and 0.27 (30%) in RPBE. These are too few for a pass.", "A lower arrangement may exist. A fragment that is no step's reactant has seldom had such a start.", "Of 161 random states and tops on covered faces, a search twice as long from another seed found one lower by over 0.1 eV for 29 (18%), by 1.12 eV at most, and only a higher one for 25. It found one for 1 of the 2 that had none.", "In 14 random cases with no spin in the narrower cells, VASP's r²SCAN+rVV10 gave the saddles' heights over their two ends within 0.008 eV of this program's on average (1.0% of their mean size), and 0.04 eV at worst."], "outcome": "The top is a saddle that was converged on DFT's forces, with a negative curvature along its mode. DFT relaxations from its two sides gave the structures before and after it. Those could stop at 0.05 eV/Å, so either may be a shelf and no true minimum.", "top_above_the_reactants_eV": {"covered": {"r²SCAN+rVV10": 0.85, "optB88-vdW": 0.81, "RPBE": 0.22}, "clean": {"rev-vdW-DF2": 0.39, "r²SCAN+rVV10": 0.31, "optB88-vdW": 0.43, "RPBE": 0.53}}, "top_above_the_free_molecule_eV": {"covered": {"r²SCAN+rVV10": -1.19, "optB88-vdW": -0.95, "RPBE": -0.26, "signs": "agree"}, "clean": {"rev-vdW-DF2": -1.4, "r²SCAN+rVV10": -1.78, "optB88-vdW": -1.29, "RPBE": -0.54}}, "top_above_the_products_eV": {"covered": {"r²SCAN+rVV10": 1.23, "optB88-vdW": 0.94, "RPBE": 0.56}, "clean": {"rev-vdW-DF2": 0.11, "r²SCAN+rVV10": 0.2, "optB88-vdW": 0.04, "RPBE": 0.13}}, "reaction_energy_eV": {"covered": {"rev-vdW-DF2": -0.29, "r²SCAN+rVV10": -0.37, "optB88-vdW": -0.13, "RPBE": -0.34, "range": "0.24 eV, 85% of their mean size (0.24 eV without RPBE)", "signs": "agree"}, "clean": {"rev-vdW-DF2": 0.28, "r²SCAN+rVV10": 0.11, "optB88-vdW": 0.39, "RPBE": 0.39}}, "rise_of_the_top_from_the_clean_face_eV": {"r²SCAN+rVV10": 0.59, "optB88-vdW": 0.34, "RPBE": 0.28, "signs": "agree"}, "rates": {"about": "By transition-state theory, at kT/h over the highest in free energy of the top and the two sides, with no tunnelling, diffusion or count of equivalent paths. Where two fragments meet, a constant is per site, and is to be multiplied by both coverages. The adsorbate's atoms vibrate harmonically on a rigid slab, with imaginary modes and those under 50 cm⁻¹ raised to that, which understates the entropy of what is loosely bound. They leave out the layer's own vibrations and the entropy of its arrangements.", "°C": [200, 300, 400], "forward": {"rev-vdW-DF2_zero_point_change_to_the_top_eV": -0.05, "rev-vdW-DF2_prefactor_over_the_top_at_300_°C_per_s": "4.2e+12", "log10_rate_constant_per_s": {"rev-vdW-DF2": [5.0, 6.3, 7.3], "r²SCAN+rVV10": [4.0, 5.5, 6.6], "optB88-vdW": [4.5, 5.9, 6.9], "RPBE": [10.7, 11.1, 11.3], "range": [6.7, 5.6, 4.7], "range_without_RPBE": [1.0, 0.8, 0.7]}}, "backward": {"rev-vdW-DF2_zero_point_change_to_the_top_eV": -0.02, "rev-vdW-DF2_prefactor_over_the_top_at_300_°C_per_s": "1.7e+13", "log10_rate_constant_per_s": {"rev-vdW-DF2": [2.2, 4.1, 5.5], "r²SCAN+rVV10": [0.3, 2.6, 4.2], "optB88-vdW": [3.4, 5.2, 6.4], "RPBE": [7.4, 8.4, 9.2], "range": [7.1, 5.8, 5.0], "range_without_RPBE": [3.1, 2.6, 2.2]}}, "from_the_gas": {"about": "Of an ideal gas that is trapped at every collision, and then either leaves or takes this step, on 15 sites a nm². It assumes a free way to where the path begins, which may be a ready hole in the layer, so the real chance may be orders of magnitude lower.", "collisions_per_site_and_s_at_10_Pa": [11000.0, 9600.0, 8900.0], "log10_chance_per_collision_if_the_way_in_is_free": {"rev-vdW-DF2": [0.0, 0.0, -0.2], "r²SCAN+rVV10": [0.0, 0.0, 0.0], "optB88-vdW": [0.0, 0.0, -0.1], "RPBE": [-4.0, -4.3, -4.5], "range": [4.0, 4.3, 4.5], "range_without_RPBE": [0.0, 0.0, 0.2]}}}, "in_rev-vdW-DF2": {"apart": {"AlH(CH3)2*": "Al to 1 Al and 1 Ni; H to 1 Ni; Al to a spectator's O", "AlH(CH3)*": "Al to 2 Al and 2 Ni; H to 1 Ni; Al to a spectator's O", "CH3*": "C to 1 Al and 2 Ni"}, "along_the_path": {"before": {"eV_against_the_top_on_the_structures_mesh": -0.39, "parting_Al1–C6_Å": 2.0, "bonded": "Al to 2 Al and 2 Ni; H to 1 Ni"}, "top": {"eV_against_the_top_on_the_structures_mesh": 0.0, "parting_Al1–C6_Å": 2.91, "bonded": "Al to 2 Al and 2 Ni; C to 1 Al; H to 1 Ni"}, "after": {"eV_against_the_top_on_the_structures_mesh": -0.05, "parting_Al1–C6_Å": 3.28, "bonded": "Al to 2 Al and 2 Ni; C to 1 Al and 1 Ni; H to 1 Ni"}}, "at_the_top": {"bonds_to_the_slab_Å": {"Al1–Ni(s)": [2.32, 2.43], "Al1–Al(s)": [2.74, 2.83], "C6–Al(s)": [2.08], "H10–Ni(s)": [1.58]}, "own_bonds_Å": {"Al1–C2": 1.98, "Al1–H10": 1.85}, "bader_charge_e": -0.11, "bader_charges_e": {"Al1": 1.81, "C2": -0.71, "C6": -0.66}, "work_function_eV": {"the_layer_alone": 2.76, "with_it": 3.33}, "wavenumbers_cm-1": "67i 103 120 155 174 180 195 251 286 402 405 568 615 621 638 644 937 1160 1162 1359 1376 1398 1399 1531 2827 2928 2934 2995 2997 3009", "to_the_nearest_spectators_Å": ["H9–H(l) 2.16", "H8–H(l) 2.26", "H9–H(l) 2.33"], "structure_Å": "Al1 0.00 0.00 1.34; C2 -0.42 -0.18 3.27; H3 0.30 0.33 3.93; H4 -1.41 0.27 3.44; H5 -0.48 -1.23 3.56; C6 -1.26 2.62 1.50; H7 -1.15 3.72 1.48; H8 -0.50 2.29 2.22; H9 -2.26 2.39 1.90; H10 1.41 1.17 1.12; Al(s) 1.38 -1.63 -0.50; Al(s) -1.10 1.80 -0.41; Ni(s) -1.02 -0.73 -0.61; Ni(s) 1.39 0.91 -0.44; H(l) -3.07 4.28 2.54; H(l) 0.54 3.27 3.97; H(l) -3.99 2.26 3.44"}}, "notes": ["AlH(CH3)2* is bound differently on the clean face (Al to 2 Al and 2 Ni; H to 1 Ni), so the two faces' values are of unlike states.", "Some of the clean face's values are from a cell of another width."], "doubts": ["The barrier to getting through the layer from the gas has no estimate here, and may be what limits this step.", "Some of these results are doubtful; see the notes after them."], "notes_on_the_results": {"doubts": ["In rev-vdW-DF2 1 of 4 starts of AlH(CH3)2* didn't stay as they were. The lowest of those became Al(CH3)2* + H*, 0.17 eV below the given state, which may be short-lived."]}, "run_times": ["a search for a fragment's layers with the learned potential PET-MAD (283 atoms): 6,608 s on 16 vCPUs (AMD EPYC).", "anneals by molecular dynamics, and relaxations with a learned potential, and not DFT (188 atoms): 114 s on one shared H100.", "relaxations with a learned potential, and not DFT (188 atoms): 2 s on one shared H100.", "rev-vdW-DF2 relaxation of a slab in our DFT code, 4 runs (188 atoms): 220 to 413 s each on 16 vCPUs (AMD EPYC).", "rev-vdW-DF2 single point on a slab in our DFT code, with a search for lower electronic states, 4 runs (188 to 198 atoms): 45 to 2,565 s each on 16 vCPUs (AMD EPYC, Intel Xeon).", "a search for a fragment's poses with the learned potential PET-MAD (122 atoms): 1,419 s on 16 vCPUs (AMD EPYC).", "a search for a step's saddles with the learned potential PET-MAD, 2 runs (122 to 198 atoms): 935 to 5,051 s each on 16 vCPUs (AMD EPYC, Intel Xeon).", "a search for a fragment's poses among spectators with the learned potential PET-MAD (198 atoms): 3,500 s on 16 vCPUs (Intel Xeon).", "rev-vdW-DF2 search for a saddle and its ends in our DFT code, with the learned potential PET-MAD choosing the steps (198 atoms): 3,540 s on 16 vCPUs (Intel Xeon).", "r²SCAN+rVV10 single point on a slab in our DFT code, with a search for lower electronic states, 2 runs (188 to 198 atoms): 398 to 703 s each on 16 vCPUs (Intel Xeon).", "optB88-vdW single point on a slab in our DFT code, with a search for lower electronic states, 2 runs (188 to 198 atoms): 142 to 238 s each on 16 vCPUs (Intel Xeon).", "RPBE single point on a slab in our DFT code, with a search for lower electronic states, 2 runs (188 to 198 atoms): 79 to 100 s each on 16 vCPUs (AMD EPYC).", "rev-vdW-DF2 force constants of an adsorbate by finite differences in our DFT code, 2 runs (198 atoms): 1,466 to 2,499 s each on 16 vCPUs (Intel Xeon)."]}